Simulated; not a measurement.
{"formula": "Rb3GeF7", "space_group": "R-3m", "property": "relaxed structure and formation energy", "method": {"name": "r²SCAN", "program": "dft", "known_error": "On oxides and halides in our tests, it missed measured formation enthalpies by 0.07 eV per atom and volumes by 1% on average. Its competing phases and elements may have used any of our builds. Put on one zero, their energies agreed within 0.13 meV per atom in nine of ten, but about one magnetic run in fifty ended in another state."}, "notes": ["The hull is built from a list of measured and predicted phases of these elements, in the same method. Most of those were relaxed by a learned potential and then loosely by DFT, which in a few left the potential's cell as it was.", "A label such as F1 counts that element's sites, in the structure's order.", "The formation energy is relative to bcc Rb, diamond Ge and F₂ molecules.", "The gap of a halide in r²SCAN is typically 25 to 35% too narrow, by our tests."], "structure": {"cell": {"a": 8.016, "c": 10.888}, "sites": [["Rb", "9d", 0.5, 0, 0.5], ["Ge", "3b", 0, 0, 0.5], ["F", "3a", 0, 0, 0], ["F", "18h", 0.1068, 0.8932, 0.5941]], "relaxed_in": "r²SCAN", "before_relaxation": {"source": "a calculated one from the Alexandria database", "space_group": "Cm", "cell": {"a": 8.052, "b": 8.128, "c": 6.552, "beta": 90.16}, "sites": [["Rb", "2a", 0, 0, 0], ["Rb", "4b", 0.2484, 0.2512, 0.5237], ["Ge", "2a", 0.4914, 0, 0.0267], ["F", "2a", 0.0004, 0, 0.5552], ["F", "2a", 0.3411, 0, 0.239], ["F", "2a", 0.6408, 0, 0.8138], ["F", "4b", 0.1111, 0.3403, 0.1574], ["F", "4b", 0.3703, 0.1592, 0.8966]]}}, "values": {"formation_energy_eV_per_atom": -2.955, "energy_above_hull_meV_per_atom": 26, "cohesive_energy_eV_per_atom": 4.07, "band_gap_eV": 5.25, "gap_is_direct": true, "least_direct_gap_eV": 5.25, "density_g_per_cm3": 3.8, "volume_Å3_per_atom": 18.36, "magnetic_order": "none", "dimensions_of_bonding": 3, "is_polar": false, "nearest_neighbours_Å": {"Ge–F": 1.8, "Rb–F": 2.73}, "neighbours": {"Rb": "8 F (2 at 2.73, 2 at 2.94 and 4 at 3.00 Å)", "Ge": "6 F at 1.80 Å [GeF₆ octahedron]", "F1": "6 Rb at 2.94 Å", "F2": "1 Ge at 1.80 Å and 3 Rb (1 at 2.73 and 2 at 3.00 Å)"}, "lowest_mixture_of_other_formulas": [{"formula": "Rb2GeF6", "space_group": "P-3m1", "share_of_atoms": 0.818, "formation_energy_eV_per_atom": -3.003, "structure_is_from": "the Materials Project"}, {"formula": "RbF", "space_group": "Fm-3m", "share_of_atoms": 0.182, "formation_energy_eV_per_atom": -2.87, "structure_is_from": "the Materials Project"}], "energy_above_that_mixture_meV_per_atom": 24}, "notes_on_the_results": {"notes": ["DFT reaches this structure both by itself and after a learned potential has taken the relaxation's first steps. No distortion of lower symmetry was looked for, except any that an order of spins or orbitals brings, so the crystal may be unstable against one.", "The crystal's relaxation began in space group Cm with 11 atoms in the primitive cell, and ended within 0.03 Å of the higher symmetry of space group R-3m.", "The crystal lies 26 meV per atom above another structure of this formula, one from the Materials Project in space group P4/mbm. That structure has a formation energy of −2.981 eV per atom and 17.2 Å³ per atom, and is listed with 22 atoms in its primitive cell. On its own mesh of k-points, that structure's gap is 5.7 eV in r²SCAN.", "No moments survive from a start with parallel spins.", "The band gap is direct, at Γ."]}, "run_times": {"relaxation_and_ground_state": ["The learned potential PET-MAD, first guess at the structure, which DFT may not use (11 atoms): 20 s on 4 vCPUs (AMD EPYC).", "r²SCAN single point, 3 runs (11 atoms): from 12 s (200 k-points) to 20 s (45 k-points, spin-polarised) on 4 vCPUs (Intel Xeon), summing to 46 s.", "r²SCAN relaxation, 3 runs (11 atoms): from 10 s (32 k-points, 2 steps) to 31 s (45 k-points, 8 steps) on 4 vCPUs (Intel Xeon), summing to 68 s.", "r²SCAN single point with band energies, 2 runs (11 atoms, 54 k-points): 7 s (bands at 3 k-points) and 9 s (bands at 50 k-points) on 4 vCPUs (Intel Xeon).", "Together these used 10 vCPU-minutes."]}}